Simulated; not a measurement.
{"property": "formation energy and charge levels of a defect in a 2D semiconductor or insulator", "host": "monolayer MoS₂ (2H)", "formula": "MoS2", "defect": "Ga on a site of Mo", "symbol": "Ga_Mo", "series": ["Atoms on a site of Mo, in monolayer MoS₂, with what is put in changing", "Monolayers with Ga on the site of a cation, with the host changing"], "method": "Plane-wave PAW DFT in our DFT code, on a free-standing monolayer that repeats only in its plane, with no symmetry and no vibrations. r²SCAN+rVV10 made 86 rough relaxations in a cell of 48 sites at one k-point, from different sites, remade bonds, random moves and net spins, and from the lowest neutral shapes among 120 relaxations in the learned potential PET-MAD and in another. r²SCAN+rVV10 relaxed the lowest few at each charge in the main cell of 108 sites at Γ, and HSE06, which has no dispersion here, relaxed the lowest few of those, and each charge's shape at the next. r²SCAN+rVV10 also tried HSE06's lowest. rev-vdW-DF2 relaxed only r²SCAN+rVV10's lowest, or failing that HSE06's. Each of these three functionals has its own lattice, which is held. Forces were brought under 0.025 eV/Å. The charges from −2 to +2 were tried. The screened hybrid is a single point on HSE06's structure. It is r²SCAN with a share of exact exchange that follows the sheet's calculated screening, from 6% at short range to 100% at long range. Spin–orbit coupling is only in the values that name it, which are single points with any moment along the normal. Each listed charge's lowest state in the main cell was tested by our DFT code's search for lower electronic states. A charged cell is corrected to a lone defect by our own form of the dielectric-slab correction (after Komsa and others, Phys. Rev. X 4, 031044), with r²SCAN+rVV10's static polarisabilities and the far atoms' potentials.", "lab_check_and_known_error": "This kind missed its lab check for levels, sites and ionisation energies, and passed it for the type of doping. The levels were measured by tunnelling in Mo and W dichalcogenides on substrates, while these sheets are free, and are themselves uncertain by 0.1 to 0.35 eV. With spin–orbit shifts added, HSE06's one-electron levels missed 21 measured depths by 0.30 eV on average (14% of the gap, against a mark of 10%), mostly by being shallower, and ordered 87% of clearly different pairs rightly. Its charge transition levels missed 12 by 0.29 eV (15%), the screened hybrid's by 0.27 (14%), and both ordered only 55% rightly. HSE06 had the measured type of doping in 24 of 26 cases, and the site, shape or spin in 10 of 14, some of them measured on thicker crystals, and two hosts' ionisation energies missed by 3% on average. Before doubtful measurements were set aside those were 25 of 29, 10 of 15 and, for three hosts, 6%. No formation energy was checked against a measurement. In r²SCAN+rVV10, and mostly in Mo and W dichalcogenides, a cell about twice as large moved formation energies and levels by 0.02 eV on average (under 1% of the mean energy or gap), though a shallow carrier's can move by 0.2. In that functional VASP repeated 49 formation energies to 0.02 eV on average (0.7% of their mean size), and 99 levels to under 0.01 eV (0.3% of the gap). In 59 cases from across this kind, a search with three times the starts found an HSE06 state that was over 0.1 eV lower (4% of a typical gap) at 10 of 195 charges, by up to 0.85 eV, though at none in a Mo or W dichalcogenide.", "definitions": "A defect counts as named while its guests stay near their sites and no other atom leaves its own by most of a bond. Other defects of the same atoms, such as swaps, weren't searched in full. Charge transition levels are thermodynamic, between the lowest shapes and spins found at each charge, and include the weakly screened energy of charging a sheet in vacuum. Of the band gaps, only the screened hybrid's and G₀W₀'s have that energy too, so a level just beyond another method's edge (a negative depth) can be inside a free sheet's gap. The screened hybrid's depths can be a few tenths of an eV too large, as its gap is mostly wider than G₀W₀'s and lacks spin–orbit coupling. A substrate or a dielectric would narrow the gap, and make donors and acceptors shallower. A carrier spreads over the cell if its mean weight on the outer half of the atoms is over 60% of that on all. A charge that is only such a carrier isn't counted, and a method that doesn't hold a charge has no value for its levels. A defect that is positive at mid-gap acts as a donor, and one that is negative as an acceptor, while a neutral one may still be a deep trap. There two charges are given where a level lies within 0.1 eV, and a neutral defect's spread carrier counts as given up. The screening length is 2π times the in-plane polarisability. One-electron levels are Kohn–Sham eigenvalues above that method's valence band, aligned by the far atoms with no charge correction. They're among the ten bands on either side of the last filled one, less those that spread over the cell. Without spin or spin–orbit coupling each holds two electrons. HSE06's solid reservoirs have r²SCAN+rVV10's cells, which are scaled to its own minimum unless they hold layers, chains or molecules. In a limit that is rich in one of the host's elements, the monolayer sets the other's, and no further compound is considered. A method in which the monolayer is unstable against its elements has no such limits. Heights count from the bent sheet, and nearest atoms are in Å from the defect's middle, with z along the normal. Moments are Hirshfeld's. A small v is a vacancy.", "notes": ["Ga_Mo(+1) has another spin within 0.05 eV in HSE06, so its spin is undecided.", "Ga_Mo(0) has another spin within 0.05 eV in HSE06, so its spin is undecided.", "Ga_Mo(-1) has another spin within 0.05 eV in HSE06, so its spin is undecided.", "In r²SCAN+rVV10 the level to the charge +2 lies well inside the valence band, and isn't listed.", "In HSE06 the charge +1 is stable over less than 0.15 eV, which is within the method's error.", "In HSE06 the charge -2 is stable over less than 0.15 eV, which is within the method's error."], "host_values": {"lattice_constants_Å": {"HSE06": [3.15], "r²SCAN+rVV10": [3.172], "rev-vdW-DF2": [3.17]}, "bonds_in_HSE06_Å": {"Mo–S": [2.39]}, "band_gap_eV": {"HSE06": 2.22, "screened hybrid": 2.75, "r²SCAN+rVV10": 1.77, "rev-vdW-DF2": 1.73, "r²SCAN+rVV10 with spin–orbit coupling": 1.73, "G₀W₀ from r²SCAN, on HSE06's structure": 2.49}, "valence_band_from_the_vacuum_eV": {"HSE06": -6.38, "screened hybrid": -6.66, "r²SCAN+rVV10": -6.16, "rev-vdW-DF2": -6.16, "r²SCAN+rVV10 with spin–orbit coupling": -6.12}, "static_screening_length_in_r²SCAN+rVV10_Å": 42.2, "formation_energy_eV_per_formula_unit": {"HSE06": -2.92, "r²SCAN+rVV10": -2.78, "rev-vdW-DF2": -2.68}}, "formation_energy_when_neutral_eV": {"from solid Ga (Cmce) and bcc Mo": {"HSE06": 5.06, "r²SCAN+rVV10": 4.75, "rev-vdW-DF2": 4.91}, "on the two limits": "They are lower bounds, since a guest's own compounds with the host's elements may form first, which can raise them by several eV.", "Mo-rich, with Ga from solid Ga (Cmce)": {"HSE06": 5.06, "r²SCAN+rVV10": 4.75, "rev-vdW-DF2": 4.91}, "S-rich, with Ga from solid Ga (Cmce)": {"HSE06": 2.14, "r²SCAN+rVV10": 1.97, "rev-vdW-DF2": 2.24}}, "charge_with_the_Fermi_level_at_mid_gap": {"HSE06": "0", "screened hybrid": "0", "r²SCAN+rVV10": "0", "rev-vdW-DF2": "0"}, "charges_stable_within_the_gap": {"HSE06": [1, 0, -1, -2], "screened hybrid": [1, 0, -1, -2]}, "charge_transition_levels": [{"transition": "(+1/0)", "from_the_vacuum_eV": {"HSE06": -6.27, "screened hybrid": -6.25, "r²SCAN+rVV10": -6.22, "rev-vdW-DF2": -6.17, "r²SCAN+rVV10 with spin–orbit coupling": -6.21}, "above_the_valence_band_eV": {"HSE06": 0.11, "screened hybrid": 0.41, "r²SCAN+rVV10": -0.06, "rev-vdW-DF2": -0.01, "r²SCAN+rVV10 with spin–orbit coupling": -0.09}, "below_the_conduction_band_eV": {"HSE06": 2.12, "screened hybrid": 2.34, "r²SCAN+rVV10": 1.83, "rev-vdW-DF2": 1.73, "r²SCAN+rVV10 with spin–orbit coupling": 1.82}}, {"transition": "(0/-1)", "from_the_vacuum_eV": {"HSE06": -5.04, "screened hybrid": -5.04, "r²SCAN+rVV10": -5.06, "rev-vdW-DF2": -5.15, "r²SCAN+rVV10 with spin–orbit coupling": -5.06}, "above_the_valence_band_eV": {"HSE06": 1.33, "screened hybrid": 1.62, "r²SCAN+rVV10": 1.1, "rev-vdW-DF2": 1.01, "r²SCAN+rVV10 with spin–orbit coupling": 1.06}, "below_the_conduction_band_eV": {"HSE06": 0.89, "screened hybrid": 1.13, "r²SCAN+rVV10": 0.67, "rev-vdW-DF2": 0.72, "r²SCAN+rVV10 with spin–orbit coupling": 0.67}}, {"transition": "(-1/-2)", "from_the_vacuum_eV": {"HSE06": -4.17, "screened hybrid": -4.16, "r²SCAN+rVV10": -4.2, "rev-vdW-DF2": -4.29, "r²SCAN+rVV10 with spin–orbit coupling": -4.2}, "above_the_valence_band_eV": {"HSE06": 2.21, "screened hybrid": 2.5, "r²SCAN+rVV10": 1.96, "rev-vdW-DF2": 1.87, "r²SCAN+rVV10 with spin–orbit coupling": 1.92}, "below_the_conduction_band_eV": {"HSE06": 0.01, "screened hybrid": 0.26, "r²SCAN+rVV10": -0.19, "rev-vdW-DF2": -0.15, "r²SCAN+rVV10 with spin–orbit coupling": -0.19}}], "agreement_of_the_methods": "HSE06, r²SCAN+rVV10 and rev-vdW-DF2 agree on the sign of the formation energy from the elements, and span 0.31 eV, or 6% of the largest. HSE06, screened hybrid, r²SCAN+rVV10 and rev-vdW-DF2 agree on its charge at mid-gap. From the vacuum, the 4 functionals' (+1/0) levels span 0.10 eV, or 5% of HSE06's gap. From the vacuum, the 4 functionals' (0/-1) levels span 0.11 eV, or 5% of HSE06's gap. From the vacuum, the 4 functionals' (-1/-2) levels span 0.13 eV, or 6% of HSE06's gap.", "states": [{"charge": 1, "method": "HSE06", "net_spin_μB": 2, "structure": "One Ga lies 0.72 Å along the normal and 0.16 Å sideways from a site of Mo, with 4 S at 2.25, 2.27 (×2) and 2.37 Å and 2 Mo at 3.15 Å. From it, that site's other neighbours are 2 S at 3.06 Å. The sheet bends by 0.2 Å across the cell.", "largest_moments_μB": ["Mo 0.43", "Mo 0.43", "Mo 0.37", "Mo 0.37", "S 0.07", "Ga 0.06"], "Bader_charges_e": ["Ga +1.32"], "one_electron_levels_in_the_gap_eV": {"HSE06": ["0.04: up, filled, 67% on Mo, 31% on S", "0.08: up, filled, 65% on Mo, 34% on S", "0.98: up, empty, 59% on Mo, 39% on S", "1.95: up, empty, 76% on Mo, 24% on S", "1.00: down, empty, 59% on Mo, 40% on S", "1.07: down, empty, 64% on Mo, 34% on S", "1.26: down, empty, 65% on Mo, 31% on S"], "r²SCAN+rVV10 with spin–orbit coupling": ["0.01: filled", "0.08: filled", "0.53 (×2): empty", "0.60: empty", "0.73: empty", "1.48: empty"]}, "charge_correction_eV": 0.74, "nearest_atoms": ["Ga 0.00 0.00 0.82", "S 1.20 -0.70 -1.11", "S 1.70 -0.98 1.94", "S -0.13 2.11 1.65", "S -1.90 -0.94 1.64", "S -0.11 2.02 -1.48", "S -1.81 -0.91 -1.48", "Mo 3.08 0.08 0.19", "Mo 1.47 -2.71 0.19", "Mo -1.68 2.91 -0.06", "Mo -3.36 -0.01 -0.06", "Mo 1.48 2.92 0.05", "Mo -1.79 -2.74 0.05"], "next_states_found": [{"higher_by_eV": {"HSE06": 0.01}, "net_spin_μB": 0, "structure": "One Ga lies 0.72 Å along the normal and 0.16 Å sideways from a site of Mo, with 4 S at 2.27 (×3) and 2.38 Å and 2 Mo at 3.15 Å. From it, that site's other neighbours are 2 S at 3.07 Å. The sheet bends by 0.2 Å across the cell. Its moments are opposed (a broken-symmetry state), so this isn't a true gap between multiplets."}, {"higher_by_eV": {"HSE06": 0.03}, "net_spin_μB": 2, "structure": "One Ga lies on a site of Mo, with 6 S at 2.42 (×2) and 2.47 (×4) Å and 6 Mo at 3.24 (×4) and 3.26 (×2) Å."}]}, {"charge": 0, "method": "HSE06", "net_spin_μB": 3, "structure": "One Ga lies on a site of Mo, with 6 S at 2.44 Å and 6 Mo at 3.24 Å.", "largest_moments_μB": ["Mo 0.41", "Mo 0.41", "Mo 0.41", "Mo 0.41", "Mo 0.41", "Mo 0.41", "Ga 0.09"], "Bader_charges_e": ["Ga +1.36"], "one_electron_levels_in_the_gap_eV": {"HSE06": ["0.13: up, filled, 67% on Mo, 29% on S", "0.19 (×2): up, filled, 66% on Mo, 33% on S", "1.95: up, empty, 75% on Mo, 24% on S", "1.30 (×2): down, empty, 63% on Mo, 34% on S", "1.43: down, empty, 69% on Mo, 25% on S, 5% on Ga"], "r²SCAN+rVV10 with spin–orbit coupling": ["0.13 (×2): filled", "0.21: filled", "0.77: empty", "0.82: empty", "0.88: empty", "1.52: empty"]}, "nearest_atoms": ["Ga 0.00 0.00 0.00", "S 0.00 1.90 -1.54", "S 1.64 -0.95 1.54", "S -1.64 -0.95 1.54", "S -1.65 -0.95 -1.54", "S 1.65 -0.95 -1.54", "S 0.00 1.90 1.54", "Mo -1.59 2.82 0.00", "Mo 1.64 -2.79 0.00", "Mo -3.24 -0.03 0.00", "Mo 3.24 -0.03 0.00", "Mo 1.60 2.82 0.00", "Mo -1.64 -2.79 0.00"], "next_states_found": [{"higher_by_eV": {"HSE06": 0.04}, "net_spin_μB": 1, "structure": "One Ga lies on a site of Mo, with 6 S at 2.44 Å and 6 Mo at 3.24 Å. Its moments are opposed (a broken-symmetry state), so this isn't a true gap between multiplets."}]}, {"charge": -1, "method": "HSE06", "net_spin_μB": 2, "structure": "One Ga lies on a site of Mo, with 6 S at 2.41 (×4) and 2.49 (×2) Å and 6 Mo at 3.20 (×2), 3.23 (×2) and 3.28 (×2) Å.", "largest_moments_μB": ["Mo 0.44", "Mo 0.44", "Mo 0.38", "Mo 0.38", "Ga 0.06"], "Bader_charges_e": ["Ga +1.38"], "one_electron_levels_in_the_gap_eV": {"HSE06": ["0.29: up, filled, 66% on Mo, 31% on S", "0.35: up, filled, 63% on Mo, 35% on S", "0.62: up, filled, 66% on Mo, 31% on S", "2.11: up, empty, 75% on Mo, 25% on S", "0.65: down, filled, 64% on Mo, 33% on S", "1.49 (×2): down, empty, 66% on Mo, 31% on S"], "r²SCAN+rVV10 with spin–orbit coupling": ["0.27: filled", "0.34: filled", "0.59: filled", "0.62: filled", "0.97 (×2): empty", "1.67: empty"]}, "charge_correction_eV": 0.78, "nearest_atoms": ["Ga 0.00 0.00 0.00", "S -0.02 1.86 -1.53", "S 1.60 -0.95 1.54", "S 1.60 -0.95 -1.53", "S -0.02 1.87 1.54", "S -1.70 -0.98 1.53", "S -1.70 -0.98 -1.53", "Mo 3.20 0.02 0.00", "Mo 1.62 2.77 0.00", "Mo 1.63 -2.78 0.00", "Mo -1.60 2.80 0.00", "Mo -3.28 -0.06 0.00", "Mo -1.70 -2.81 0.00"], "next_states_found": [{"higher_by_eV": {"HSE06": 0.02}, "net_spin_μB": 0, "structure": "One Ga lies on a site of Mo, with 6 S at 2.42 (×4) and 2.49 (×2) Å and 6 Mo at 3.20 (×2), 3.23 (×2) and 3.28 (×2) Å. Its moments are opposed (a broken-symmetry state), so this isn't a true gap between multiplets."}, {"higher_by_eV": {"HSE06": 0.25}, "net_spin_μB": 0, "structure": "One Ga lies 0.64 Å along the normal and 0.13 Å sideways from a site of Mo, with 4 S at 2.25, 2.28 (×2) and 2.31 Å and 2 Mo at 3.13 Å. From it, that site's other neighbours are 2 S at 2.99 Å. The sheet bends by 0.1 Å across the cell."}]}, {"charge": -2, "method": "HSE06", "net_spin_μB": 1, "structure": "One Ga lies on a site of Mo, with 6 S at 2.38 (×2) and 2.45 (×4) Å and 6 Mo at 3.21 (×2) and 3.26 (×4) Å.", "largest_moments_μB": ["Mo 0.42", "Mo 0.42", "Mo 0.05"], "Bader_charges_e": ["Ga +1.39"], "one_electron_levels_in_the_gap_eV": {"HSE06": ["0.00: up, filled, 89% on S, 6% on Mo", "0.48: up, filled, 63% on Mo, 34% on S", "0.73: up, filled, 64% on Mo, 34% on S", "0.83: up, filled, 66% on Mo, 30% on S", "0.04: down, filled, 89% on S, 6% on Mo", "0.77: down, filled, 62% on Mo, 35% on S", "0.83: down, filled, 66% on Mo, 30% on S", "1.63: down, empty, 65% on Mo, 32% on S"], "r²SCAN+rVV10 with spin–orbit coupling": ["0.00: filled", "0.05 (×2): filled", "0.46: filled", "0.71 (×2): filled", "0.79 (×2): filled", "1.10: empty"]}, "charge_correction_eV": 3.09, "nearest_atoms": ["Ga 0.00 0.00 0.00", "S 1.58 -0.92 1.53", "S 1.58 -0.92 -1.53", "S -0.01 1.92 -1.53", "S -1.67 -0.96 1.53", "S -1.67 -0.96 -1.53", "S -0.01 1.92 1.53", "Mo 3.21 0.02 0.00", "Mo 1.58 -2.79 0.00", "Mo -3.26 -0.06 0.00", "Mo -1.58 2.85 0.00", "Mo 1.62 2.82 0.00", "Mo -1.63 -2.81 0.00"]}], "lowest_neutral_shapes_of_the_search": [{"method": "r²SCAN+rVV10, roughly, in the small cell", "above_the_lowest_eV": 0.0, "net_spin_μB": 3, "structure": "One Ga lies on a site of Mo, with 6 S at 2.45 (×5) and 2.46 Å and 6 Mo at 3.24 (×3) and 3.25 (×3) Å."}, {"method": "r²SCAN+rVV10, roughly, in the small cell", "above_the_lowest_eV": 0.18, "net_spin_μB": 1, "structure": "One Ga lies 0.65 Å along the normal and 0.17 Å sideways from a site of Mo, with 4 S at 2.26 (×2), 2.29 and 2.34 Å and 3 Mo at 3.11, 3.17 and 3.29 Å. From it, that site's other neighbours are 2 S at 2.92 and 3.14 Å."}, {"method": "r²SCAN+rVV10, roughly, in the small cell", "above_the_lowest_eV": 1.14, "net_spin_μB": 1, "structure": "One Ga lies 0.72 Å sideways from a site of Mo, with 6 S at 2.33 (×4) and 2.62 (×2) Å and 2 Mo at 2.67 Å. Of the host's atoms, these have drawn together: S–S from 3.11 to 2.10 Å."}], "run_times": ["r²SCAN+rVV10 single point in our DFT code (48 atoms): 16 s on 4 vCPUs (AMD EPYC).", "r²SCAN+rVV10 rough relaxations of the search, up to eight in turn, in our DFT code, 21 runs (48 atoms): 33 to 2,518 s each on 4 vCPUs (AMD EPYC, Intel Xeon).", "relaxations with a learned potential, and not DFT (48 atoms): 10 s on one shared H100.", "relaxations with the learned potential PET-MAD, and not DFT (48 atoms): 80 s on 16 vCPUs (Intel Xeon).", "r²SCAN+rVV10 single point in our DFT code, 6 runs (108 atoms): 25 to 188 s each on 16 vCPUs (AMD EPYC, Intel Xeon).", "r²SCAN+rVV10 relaxation in our DFT code, 12 runs (108 atoms): 71 to 318 s each on 16 vCPUs (AMD EPYC, Intel Xeon, Intel Xeon Platinum 8488C).", "HSE06 single point in our DFT code (108 atoms): 13 s on one H200.", "HSE06 relaxation in our DFT code, 10 runs (108 atoms): 106 to 649 s each on 16 vCPUs (AMD EPYC, AMD EPYC 9755, Intel Xeon).", "HSE06 relaxation in our DFT code, 2 runs (108 atoms): 18 to 30 s each on one H100.", "HSE06 search for a lower electronic state in our DFT code, 5 runs (108 atoms): 30 to 38 s each on one H100.", "r²SCAN+rVV10 search for a lower electronic state in our DFT code, 7 runs (108 atoms): 138 to 692 s each on 16 vCPUs (AMD EPYC, Intel Xeon).", "screened hybrid single point in our DFT code (108 atoms): 22 s on one H200.", "screened hybrid single point with a search for a lower electronic state in our DFT code, 4 runs (108 atoms): 68 to 76 s each on one H100.", "rev-vdW-DF2 single point in our DFT code (108 atoms): 21 s on 16 vCPUs (AMD EPYC).", "rev-vdW-DF2 relaxation with a search for a lower electronic state in our DFT code, 4 runs (108 atoms): 185 to 510 s each on 16 vCPUs (AMD EPYC, Intel Xeon).", "r²SCAN+rVV10 spin–orbit single point in our DFT code (108 atoms): 10 s on one H200.", "r²SCAN+rVV10 spin–orbit single point with a search for a lower electronic state in our DFT code, 4 runs (108 atoms): 30 to 38 s each on one H100."]}